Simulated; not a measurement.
{"material": "amorphous SiO₂/largely crystalline HfO₂ with an oxide layer of 50% La and 50% Y", "family": "dipole layers between amorphous silica and largely crystalline hafnia", "design": {"dopant": "Y", "codopant": "La", "share": 50}, "added_cations_1e14_per_cm2": {"La": 3.63, "Y": 3.63}, "method": "Learned potentials made this structure. NEP89 quenched the two films, and PET-MAD relaxed them, and then, with every mass set to 25 u, melted the middle of the stack at 5000 K, held it at 3200 K for 4.5 ps, cooled it to 1400 K in 9 ps and then to 100 K, and relaxed it. r²SCAN at 500 eV (PAW, Γ point, dipole correction) then relaxed it for up to 12 steps, towards 0.12 eV/Å. Atoms tagged 0 stayed where the potentials put them, and those tagged 2 moved as one body. The undoped stacks' and crystalline oxides' values were calculated beforehand in the DFT code, with the same PAW files. A threshold shift is the vacuum step of a blank, which is the same stack with a layer of HfO₂, less this stack's.", "check_against_measurements": "This method missed its check: for six elements, differences between mean shifts were 0.32 V off, where 0.25 was allowed and predicting no change gives 0.44. That supports a large change's direction, and not its size. The other quantities are unchecked. Measured with Y alone, in other stacks: −0.14 V for 0.1 nm of its oxide, and −0.22 V for 0.7 nm (Zheng et al., IEEE Transactions on Electron Devices, 2022).", "limits": "There is no silicon channel, gate metal or fixed charge, and the layer was put at the interface by hand. The potentials have no explicit long-range electrostatics. PET-MAD's energies favour large dipoles more than r²SCAN's do, so it probably exaggerates differences between layers. The slab's free faces can set its gap. The melt's height is fixed by an assumed volume for each oxide, which the added thickness mostly repeats.", "note": "This is one small glass. Its step scatters from glass to glass by 0.6 to 1.2 V, depending on the layer, so only the mean of many is a prediction. A state's shares are as the DFT code divides it among the atoms, and another division would give other shares.", "zero_of_the_shifts": "The blank only adds HfO₂ to HfO₂, which should shift nothing, yet its vacuum step lies 0.26 ± 0.05 V from that of the stack with no layer, for an unknown cause. So the zero of these shifts is unsure by about that much, and those from the blank were mostly more negative than the measured ones.", "threshold_shift_of_all_cells_V": {"mean": -0.47, "standard_error": 0.073, "cells": 127, "mean_from_the_stack_with_no_layer": -0.209}, "r2SCAN": {"vacuum_step_hafnia_less_silica_eV": -1.291, "slab_gap_eV": 4.034, "highest_filled_state_shares": {"O": 0.95, "Si": 0.01, "Hf": 0.02, "La": 0.01, "Y": 0.01}, "lowest_empty_state_shares": {"O": 0.43, "Si": 0.0, "Hf": 0.57, "La": 0.0, "Y": 0.0}, "threshold_shift_V": 0.12, "largest_force_left_eV_per_angstrom": 0.041, "dopants": {"La": {"effective_coordination_number": 5.16, "oxygen_bond_angstrom": 2.428, "share_of_its_oxygens_on_Si": 0.48, "share_of_its_oxygens_on_Hf": 0.57}, "Y": {"effective_coordination_number": 5.36, "oxygen_bond_angstrom": 2.272, "share_of_its_oxygens_on_Si": 0.38, "share_of_its_oxygens_on_Hf": 0.56}}, "Si_O_Si_bridges": 42, "oxygens_on_one_Si": 12, "O_O_bonds": 0}, "structure_from_the_learned_potentials": {"cell_angstrom": [10.5, 10.5, 29.0], "elements": "O O O O O Si Si O O O O O O O Si O O Si O O O Si Si Si Si O O Si O O O Si O Si O O O O O O O Si O O O Si O Si O O Si Si O O Si O Si O O Si Si O O O Si O Si O O Si O Si Hf Hf Hf Hf Hf O O O O Hf O O Hf O Hf Hf Hf O O O O Hf O Hf O O O O O O O O O O O O O O O Hf Hf O Hf O Hf O O O Hf O Hf O O O O Hf O Hf O Hf Hf Hf O O O O O O O O O Hf La La Y O La Y O O O O O O O O O La Y O O Y", "tags": "11101111001111100001111010001011000001101101100001000001001011000110000121212121212221212211122211122221221121121221221211112211111121221221221111111111111111111111", "positions_angstrom": [[1.186, 10.272, 12.401], [2.318, 7.532, 10.365], [2.111, 4.421, 9.892], [6.349, 4.383, 5.608], [6.839, 9.078, 8.994], [5.715, 0.492, 13.814], [9.975, 4.209, 13.874], [5.833, 5.878, 11.958], [3.03, 7.819, 5.961], [0.044, 4.913, 8.339], [0.094, 0.246, 9.864], [5.75, 1.508, 12.46], [7.556, 0.188, 10.953], [8.107, 5.351, 10.854], [1.411, 9.313, 13.732], [4.617, 9.996, 6.129], [5.6, 1.878, 5.615], [1.66, 4.864, 8.395], [2.139, 3.711, 7.363], [0.984, 10.2, 15.046], [7.351, 7.947, 11.344], [6.896, 1.644, 11.29], [2.475, 8.758, 9.328], [7.954, 4.515, 5.873], [6.885, 6.425, 10.876], [3.749, 8.804, 8.31], [10.024, 2.492, 7.294], [2.183, 3.877, 5.742], [6.232, 2.455, 10.045], [4.959, 3.397, 7.688], [2.601, 10.136, 10.206], [8.814, 3.942, 11.161], [3.728, 3.622, 5.312], [8.817, 10.15, 6.009], [9.662, 0.844, 5.277], [1.021, 2.878, 5.147], [1.15, 9.013, 8.308], [3.373, 3.702, 11.92], [6.446, 6.555, 9.295], [2.187, 6.271, 7.8], [10.021, 4.333, 12.176], [2.732, 3.04, 10.614], [5.723, 0.973, 8.088], [9.225, 8.716, 9.811], [5.735, 9.46, 13.442], [6.803, 7.678, 8.16], [1.872, 5.429, 5.334], [10.202, 9.527, 8.791], [5.679, 7.827, 6.991], [1.59, 1.99, 11.023], [5.149, 3.364, 6.06], [10.038, 2.383, 5.667], [9.385, 9.998, 7.51], [8.171, 4.303, 7.488], [5.798, 0.552, 6.505], [3.725, 2.269, 9.604], [9.48, 3.697, 8.236], [8.848, 3.365, 5.127], [7.876, 2.812, 11.9], [4.233, 8.568, 6.796], [7.746, 9.173, 10.338], [9.219, 3.233, 9.756], [7.244, 10.468, 6.126], [8.555, 5.945, 5.356], [9.135, 7.288, 6.076], [0.831, 5.098, 14.172], [5.146, 2.275, 8.845], [8.223, 7.359, 7.434], [0.26, 7.228, 6.253], [1.817, 6.752, 6.289], [8.934, 8.699, 5.274], [1.343, 0.386, 10.903], [0.998, 1.4, 23.437], [7.209, 4.686, 19.727], [3.592, 3.15, 22.352], [2.297, 8.623, 19.62], [8.841, 6.65, 22.329], [3.499, 3.085, 20.254], [2.476, 4.898, 22.057], [9.65, 1.52, 18.17], [7.721, 4.901, 22.044], [5.973, 1.907, 16.258], [4.963, 3.154, 23.826], [7.405, 10.144, 23.862], [6.257, 1.398, 23.448], [0.375, 5.317, 19.038], [3.593, 6.652, 22.349], [9.997, 3.642, 18.179], [8.839, 10.15, 22.328], [2.15, 3.147, 23.873], [6.241, 2.694, 19.577], [3.051, 6.577, 20.137], [6.296, 0.01, 19.799], [6.258, 4.9, 23.446], [10.208, 3.149, 23.804], [1.002, 4.897, 23.439], [3.663, 5.715, 13.708], [7.613, 2.917, 16.991], [5.892, 5.225, 18.349], [5.002, 1.406, 21.867], [5.003, 8.4, 21.865], [7.406, 6.65, 23.86], [2.148, 6.65, 23.866], [3.014, 8.185, 17.867], [7.722, 8.399, 22.041], [10.25, 1.403, 21.847], [7.01, 1.011, 14.716], [8.47, 5.094, 18.144], [10.25, 8.404, 21.849], [8.655, 3.174, 20.056], [3.591, 10.194, 20.28], [6.259, 8.397, 23.444], [9.63, 6.939, 18.538], [7.406, 3.151, 23.862], [1.002, 8.401, 23.437], [10.086, 6.91, 16.668], [3.591, 10.153, 22.348], [4.962, 10.153, 23.82], [4.314, 6.295, 16.208], [2.147, 10.15, 23.87], [6.913, 8.568, 19.948], [2.982, 4.868, 18.081], [7.706, 1.334, 19.08], [0.644, 3.516, 16.655], [10.209, 6.651, 23.803], [4.962, 6.651, 23.825], [8.933, 10.464, 20.168], [0.267, 0.999, 19.754], [0.916, 2.892, 19.566], [4.25, 6.498, 18.154], [5.43, 7.779, 19.157], [2.11, 4.63, 19.815], [8.839, 3.15, 22.329], [4.6, 1.427, 19.686], [2.474, 1.402, 22.054], [10.25, 4.898, 21.851], [1.544, 10.423, 18.805], [2.477, 8.403, 22.056], [5.0, 4.904, 21.866], [7.205, 0.425, 17.31], [10.206, 10.156, 23.802], [7.721, 1.399, 22.051], [8.692, 9.308, 15.355], [7.133, 8.974, 16.497], [1.978, 6.128, 12.178], [9.477, 1.031, 15.611], [4.851, 7.676, 14.421], [7.997, 8.357, 18.244], [2.53, 4.675, 15.759], [7.023, 5.034, 16.294], [4.531, 1.062, 14.824], [0.572, 7.932, 13.441], [8.084, 6.626, 20.226], [5.165, 9.095, 16.158], [8.705, 5.05, 14.506], [7.054, 7.137, 15.495], [5.529, 3.699, 15.271], [4.489, 1.41, 17.652], [0.467, 8.045, 19.39], [3.104, 10.139, 16.385], [5.114, 4.159, 13.051], [2.929, 8.815, 14.137], [9.952, 2.658, 14.208], [9.381, 7.26, 14.75]]}, "structure_after_r2SCAN": {"cell_angstrom": [10.5, 10.5, 29.0], "elements": "O O O O O Si Si O O O O O O O Si O O Si O O O Si Si Si Si O O Si O O O Si O Si O O O O O O O Si O O O Si O Si O O Si Si O O Si O Si O O Si Si O O O Si O Si O O Si O Si Hf Hf Hf Hf Hf O O O O Hf O O Hf O Hf Hf Hf O O O O Hf O Hf O O O O O O O O O O O O O O O Hf Hf O Hf O Hf O O O Hf O Hf O O O O Hf O Hf O Hf Hf Hf O O O O O O O O O Hf La La Y O La Y O O O O O O O O O La Y O O Y", "tags": "11101111001111100001111010001011000001101101100001000001001011000110000121212121212221212211122211122221221121121221221211112211111121221221221111111111111111111111", "positions_angstrom": [[1.216, 10.351, 12.3], [2.345, 7.611, 10.343], [2.171, 4.458, 9.874], [6.349, 4.383, 5.608], [6.872, 9.086, 8.978], [5.713, 0.471, 13.531], [10.046, 4.214, 13.724], [5.855, 6.02, 11.99], [3.03, 7.819, 5.961], [0.044, 4.913, 8.339], [0.063, 0.277, 9.814], [5.721, 1.554, 12.236], [7.643, 0.242, 10.875], [8.065, 5.356, 10.803], [1.502, 9.302, 13.538], [4.617, 9.996, 6.129], [5.6, 1.878, 5.615], [1.66, 4.864, 8.395], [2.139, 3.711, 7.363], [1.115, 10.164, 14.882], [7.42, 7.974, 11.324], [6.958, 1.692, 11.183], [2.48, 8.82, 9.308], [7.954, 4.515, 5.873], [6.898, 6.484, 10.864], [3.749, 8.804, 8.31], [10.024, 2.492, 7.294], [2.183, 3.877, 5.742], [6.35, 2.541, 9.933], [4.959, 3.397, 7.688], [2.603, 10.236, 10.11], [8.818, 3.971, 11.109], [3.728, 3.622, 5.312], [8.817, 10.15, 6.009], [9.662, 0.844, 5.277], [1.021, 2.878, 5.147], [1.15, 9.013, 8.308], [3.357, 3.66, 11.929], [6.403, 6.584, 9.302], [2.187, 6.271, 7.8], [10.069, 4.403, 12.032], [2.748, 3.058, 10.593], [5.723, 0.973, 8.088], [9.259, 8.693, 9.807], [5.712, 9.475, 13.042], [6.803, 7.678, 8.16], [1.872, 5.429, 5.334], [10.202, 9.527, 8.791], [5.679, 7.827, 6.991], [1.535, 2.063, 10.894], [5.149, 3.364, 6.06], [10.038, 2.383, 5.667], [9.385, 9.998, 7.51], [8.171, 4.303, 7.488], [5.798, 0.552, 6.505], [3.793, 2.286, 9.64], [9.48, 3.697, 8.236], [8.848, 3.365, 5.127], [7.883, 2.862, 11.878], [4.233, 8.568, 6.796], [7.786, 9.201, 10.313], [9.209, 3.211, 9.735], [7.244, 10.468, 6.126], [8.555, 5.945, 5.356], [9.135, 7.288, 6.076], [0.845, 5.175, 14.023], [5.181, 2.29, 8.836], [8.223, 7.359, 7.434], [0.26, 7.228, 6.253], [1.817, 6.752, 6.289], [8.934, 8.699, 5.274], [1.334, 0.456, 10.81], [1.224, 1.476, 23.079], [7.434, 4.752, 19.419], [3.818, 3.227, 21.994], [2.494, 8.672, 19.291], [9.066, 6.727, 21.971], [3.695, 3.158, 19.904], [2.702, 4.975, 21.698], [9.84, 1.602, 17.803], [7.947, 4.978, 21.686], [6.108, 1.886, 15.947], [5.189, 3.231, 23.467], [7.631, 10.221, 23.504], [6.483, 1.475, 23.09], [0.565, 5.39, 18.691], [3.819, 6.728, 21.991], [10.182, 3.733, 17.852], [9.064, 10.226, 21.97], [2.375, 3.224, 23.515], [6.447, 2.756, 19.291], [3.266, 6.651, 19.814], [6.509, 0.082, 19.442], [6.483, 4.976, 23.087], [10.433, 3.226, 23.446], [1.228, 4.974, 23.081], [3.699, 5.723, 13.545], [7.65, 2.935, 16.773], [6.051, 5.277, 18.143], [5.228, 1.483, 21.508], [5.229, 8.477, 21.507], [7.632, 6.727, 23.502], [2.374, 6.727, 23.508], [3.182, 8.189, 17.533], [7.948, 8.476, 21.683], [10.475, 1.48, 21.489], [7.058, 0.945, 14.388], [8.638, 5.168, 17.79], [10.476, 8.48, 21.491], [8.878, 3.245, 19.708], [3.789, 10.263, 19.925], [6.485, 8.474, 23.086], [9.829, 7.016, 18.189], [7.631, 3.228, 23.504], [1.227, 8.478, 23.078], [10.328, 7.016, 16.349], [3.816, 10.23, 21.99], [5.187, 10.23, 23.462], [4.74, 6.252, 15.933], [2.373, 10.227, 23.511], [7.129, 8.648, 19.593], [3.158, 4.949, 17.766], [7.886, 1.422, 18.7], [0.824, 3.543, 16.336], [10.434, 6.728, 23.445], [5.188, 6.728, 23.467], [9.141, 10.549, 19.807], [0.456, 1.065, 19.378], [1.11, 2.964, 19.224], [4.46, 6.558, 17.843], [5.649, 7.898, 18.755], [2.287, 4.692, 19.491], [9.065, 3.227, 21.971], [4.804, 1.5, 19.357], [2.7, 1.479, 21.696], [10.476, 4.975, 21.493], [1.737, 10.475, 18.452], [2.703, 8.48, 21.697], [5.226, 4.981, 21.508], [7.409, 0.432, 16.951], [10.432, 10.232, 23.444], [7.947, 1.476, 21.692], [8.808, 9.303, 14.979], [7.274, 8.98, 16.155], [1.976, 6.165, 12.064], [9.599, 0.976, 15.319], [4.996, 7.65, 14.06], [8.202, 8.408, 17.894], [2.679, 4.667, 15.494], [7.016, 5.093, 16.045], [4.567, 1.052, 14.555], [0.631, 7.964, 13.184], [8.305, 6.704, 19.893], [5.324, 9.109, 15.786], [8.749, 4.996, 14.343], [7.237, 7.156, 15.182], [5.611, 3.665, 14.985], [4.666, 1.431, 17.345], [0.665, 8.116, 19.056], [3.243, 10.136, 16.107], [5.186, 4.139, 12.874], [3.012, 8.763, 13.874], [10.093, 2.649, 13.958], [9.482, 7.217, 14.47]]}, "run_times": ["melt and quench of 2 cells with the learned potential PET-MAD, 64 runs (164 atoms): 2,555 to 6,030 s each on 4 vCPUs (AMD EPYC, Intel Xeon).", "r²SCAN relaxation, 128 runs (164 atoms): 91 to 1,056 s each on 16 vCPUs (AMD EPYC, Intel Xeon).", "HSE06 single point, 4 runs (164 atoms): 394 to 1,043 s each on 16 vCPUs (AMD EPYC, Intel Xeon)."]}